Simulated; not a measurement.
{"formula": "VW8Mo4", "space_group": "R-3m", "property": "plasma frequency and Fermi velocity", "method": {"name": "r²SCAN", "program": "The DFT code and BoltzTraP2 26.3.1", "known_error": "In our tests on 28 metals, its plasma frequencies missed the measured ones by 13% in the median and were mostly too high, most of all in the magnets Fe and FeSn, at 1.7 and 2.6 times the measured."}, "notes": ["BoltzTraP2 interpolated the bands from 6272 irreducible k-points. The sums over the Fermi surface are at 300 K, without spin–orbit coupling. The plasma frequency is Drude's, unscreened. All electrons are taken to have one mean free path λ, which isn't calculated. Correlations that make electrons heavier are left out."], "values": {"plasma_frequency_eV": 6.2, "rms_fermi_velocity_1e5_m_per_s": 7.55, "resistivity_times_mean_free_path_1e-16_ohm_m2": 10.4, "lowest_plasma_frequency_eV": 5.79, "highest_plasma_frequency_eV": 6.39, "resistivity_times_mean_free_path_along_best_axis_1e-16_ohm_m2": 10.1, "resistivity_times_mean_free_path_along_worst_axis_1e-16_ohm_m2": 11.2}, "structure": {"cell": {"a": 4.455, "c": 35.44}, "sites": [["V", "3a", 0, 0, 0], ["W", "6c", 0, 0, 0.0761], ["W", "6c", 0, 0, 0.2311], ["W", "6c", 0, 0, 0.3083], ["W", "6c", 0, 0, 0.4612], ["Mo", "6c", 0, 0, 0.1537], ["Mo", "6c", 0, 0, 0.3838]], "relaxed_in": "r²SCAN", "starting_structure": "a calculated one from the Alexandria database"}, "ground_state": {"method": "r²SCAN", "program": "dft", "energy_above_hull_meV_per_atom": 10, "magnetic_order": "none"}, "notes_on_the_results": {"notes": ["The plasma frequency is 6.39 eV in the ab plane and 5.79 along c, with a root mean square of 6.20. On their own k-mesh, these sums have 0.40 states per eV and atom at the Fermi level.", "The resistivity times λ is 10.1 × 10⁻¹⁶ Ω m² in the ab plane and 11.2 along c, with a harmonic mean of 10.4."]}, "run_times": {"this_property": ["r²SCAN single point with band energies, 19 runs (13 atoms, 338 k-points): from 7 s (bands at 49 k-points) to 62 s (bands at 896 k-points) on 16 vCPUs (AMD EPYC), summing to 12 min.", "BoltzTraP2, band interpolation and Boltzmann transport, 5 runs (13 atoms): from 10 s (8 bands, 49 irreducible k-points) to 57 s (9 bands, 2,312 irreducible k-points) on 4 vCPUs (AMD EPYC), summing to 2.0 min.", "BoltzTraP2, band interpolation and Boltzmann transport (13 atoms, 9 bands, 6,272 irreducible k-points): 3.7 min on 32 vCPUs (AMD EPYC).", "Together these used 5.4 vCPU-hours."]}}